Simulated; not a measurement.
{"formula": "NiIr2Pt", "space_group": "Pmm2", "property": "Bader charges", "method": {"name": "r²SCAN, with Bader's analysis of the density", "program": "our DFT code", "known_error": "In our tests on over 100 crystals, our DFT code's and VASP's mean charges of an element differed by 0.01 e in the median, and by about 0.3 e at most, in perchlorates, where our DFT code's match a calculation with all the electrons."}, "notes": ["Sites are numbered by element in the order of the structure's list, and are given only where an element's atoms differ by 0.05 e or more.", "A Bader charge is not an oxidation state: in a salt it's usually smaller, and in an alloy it also counts how the atoms share the space.", "Our own script averages the atoms' charges, and gives any maximum of the density on a bond between two like atoms of a non-metal or metalloid to those atoms.", "Electrons between the atoms, as in an electride, count as an atom's unless the density has a maximum there.", "The values leave out spin–orbit coupling."], "caution": "The crystal's structure or ground state is in some doubt; see the notes after the results.", "structure": {"cell": {"a": 2.714, "b": 3.76, "c": 5.36}, "sites": [["Ni", "1a", 0, 0, 0], ["Ir", "1a", 0, 0, 0.4828], ["Ir", "1d", 0.5, 0.5, 0.2462], ["Pt", "1d", 0.5, 0.5, 0.7556]], "relaxed_in": "r²SCAN", "starting_structure": "a calculated one from the Alexandria database"}, "values": {"mean_charges_e": {"Ni": 0.35, "Ir": -0.03, "Pt": -0.29}, "charges_of_unlike_sites_e": {"Ir1": 0.02, "Ir2": -0.08}, "mean_basin_volumes_Å3": {"Ni": 9.9, "Ir": 14.6, "Pt": 15.5}}, "ground_state": {"method": "r²SCAN", "program": "our DFT code", "energy_above_hull_meV_per_atom": 72, "magnetic_order": "ferromagnetic", "kind_of_order_is_decided_in_this_method": false}, "notes_on_the_results": {"notes": ["The remaining notes are on the crystal's structure and ground state.", "The magnetic order is undecided, since the lowest states are too close to rank with confidence. DFT often gives a metal weak moments that the real one lacks, so this one's may not be real."]}, "run_times": {"this_property": ["Our DFT code, r²SCAN single point with Bader charges (4 atoms, 3,920 k-points, spin-polarised): 91 s on 16 vCPUs (Intel Xeon)."]}}